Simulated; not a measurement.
{"formula": "SnF3", "space_group": "Fm-3m", "property": "spin–orbit splittings at the band edges", "method": {"name": "r²SCAN with spin–orbit coupling", "program": "dft", "known_error": "In our tests on 11 semiconductors with no atom heavier than tellurium, r²SCAN's split-off energies were typically 5% under the measured ones (in Carrier and Wei, arXiv:cond-mat/0403409), while its gaps are usually too narrow, and its spin splittings have had only one test against measurement (Sakano et al., arXiv:1205.3005)."}, "notes": ["The bands, and so the gap, were made self-consistent with spin–orbit coupling, with no atom moved.", "The crystal has an inversion, which with time reversal keeps every level twofold, so no band's spins are split.", "The remaining notes are on the crystal's structure and ground state.", "A real form can lie above another if it is made at high pressure or temperature. DFT can also misrank two forms, as r²SCAN puts rutile above anatase, and hcp Co above bcc.", "The gap of a halide in r²SCAN is typically 25 to 35% too narrow, by our tests."], "caution": "The crystal's structure or ground state is in some doubt; see the notes after the results.", "structure": {"cell": {"a": 8.702}, "sites": [["Sn", "4a", 0, 0, 0], ["Sn", "4b", 0.5, 0.5, 0.5], ["F", "24e", 0.2274, 0, 0]], "relaxed_in": "r²SCAN", "starting_structure": "a calculated one from the Materials Project"}, "values": {"r²SCAN_gap_without_the_coupling_eV": 3.38, "r²SCAN_gap_with_the_coupling_eV": 3.36, "valence_top_at": "X", "conduction_bottom_at": "L", "valence_spin_splitting_meV": 0, "valence_spin_splitting_coefficient_α_eV_Å": 0, "conduction_spin_splitting_meV": 0, "conduction_spin_splitting_coefficient_α_eV_Å": 0}, "ground_state": {"method": "r²SCAN", "program": "dft", "energy_above_hull_meV_per_atom": 36, "magnetic_order": "none"}, "notes_on_the_results": {"notes": ["Without the coupling, neither edge is a threefold level that lies clear of the other bands, so no split-off energy is given.", "The remaining notes are on the crystal's structure and ground state.", "The crystal lies 36 meV per atom above another structure of this formula, one built by analogy with a form of SnGeF₆, in space group C2/c."]}, "run_times": {"this_property": ["r²SCAN+SOC single point with band energies (8 atoms, 4×4×4 k-mesh, with a search for the band edges): 25 s on 16 vCPUs (Intel Xeon)."]}}